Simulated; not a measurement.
{"formula": "La2AgF8", "space_group": "C2/m", "property": "refractive index and optical absorption", "method": {"name": "r²SCAN by independent particles, moved to HSE06's gap, without excitons, local fields, phonons or spin–orbit coupling", "program": "dft", "known_error": "We have no test on magnets, and in our tests on 54 other crystals with direct gaps over 1.2 eV, it missed the refractive index measured below the gap by 3% on average."}, "notes": ["The onsets share the error of HSE06's gap. We have no test on such magnets, and in our tests on 44 magnetic insulators of 3d metals HSE06 missed the measured gap by 0.7 eV on average.", "The remaining notes are on the crystal's structure and ground state.", "r²SCAN can choose the wrong magnetic order, or give one to a crystal that really has none."], "caution": "Some of these results are doubtful; see the notes after them.", "structure": {"cell": {"a": 7.556, "b": 11.326, "c": 4.42, "beta": 105.64}, "sites": [["Ag", "2a", 0, 0, 0], ["La", "4g", 0, 0.3295, 0], ["F", "4h", 0, 0.2596, 0.5], ["F", "4i", 0.3725, 0, 0.7184], ["F", "8j", 0.1872, 0.1393, 0.0702]], "relaxed_in": "r²SCAN", "starting_structure": "a calculated one from the Alexandria database"}, "values": {"refractive_index_at_long_wavelengths": 1.58, "electronic_permittivity": 2.48, "refractive_index_at_589_nm": 1.6, "refractive_index_at_589_nm_by_polarisation": {"nearly perpendicular to the ab plane": 1.53, "at 7° from a": 1.62, "at 6° from b": 1.66}, "birefringence_at_long_wavelengths": 0.113, "birefringence_at_589_nm": 0.132, "abbe_number": 27, "onset_of_direct_absorption_at_1_per_μm_eV": 3.18, "onset_above_band_gap_eV": 0.13, "onset_of_direct_absorption_at_10_per_μm_eV": 3.18, "direct_absorption_at_589_nm_per_μm": 0, "efficiency_of_an_ideal_solar_cell_0.5_μm_thick_by_direct_absorption_percent": 0.4}, "ground_state": {"method": "r²SCAN", "program": "dft", "energy_above_hull_meV_per_atom": 113, "magnetic_order": "antiferromagnetic"}, "notes_on_the_results": {"notes": ["Every transition is moved up by 1.75 eV, which makes the least direct gap 3.18 eV, as in HSE06. The band gap in HSE06 is 3.06 eV, and without phonons nothing is absorbed between the two.", "The transition across r²SCAN's least direct gap is weak: its Kane energy 2|p|²/m is 0.01 eV, as a mean over polarisations. No transition at that point up to 3.0 eV higher has a mean Kane energy of 1 eV. But absorption is strong just above that gap, so the transition across the least direct gap doesn't describe the edge.", "Some polarisation reaches 1 per μm at 3.18 eV, but from 3.26 to 4.08 eV none does, and only at 4.51 eV do they all. The first polarisation lies at 16° from a and the last at 3° from c, 74° apart. In between, the strongest absorption falls back to 0.00 per μm, at 3.38 eV.", "Up to 10 eV, the mean ε₂, smoothed by 0.1 eV, has peaks of 0.48 at 4.7 eV, 1.6 at 5.8 eV, 1.2 at 6.5 eV and 1.6 at 9.6 eV.", "Sunlight (AM1.5G) offers 1.6 mA/cm² above the band gap of 3.06 eV, of which a film 500 nm thick on a mirror, with no reflection at its front, absorbs 0.2 by direct transitions. With only the radiative loss of a perfect absorber with that gap, a film's efficiency would be 0.4%. That is as uncertain as the absorption near the edge.", "The shift exceeds the gap that it corrects, so the strength of the absorption near the edge is uncertain. Where that absorption is strong, the index is uncertain too, even at long wavelengths. In a magnet one shift for all transitions is crude, and those within an ion's own shell, which colour many such crystals, are missing. r²SCAN misplaces the f levels of La, so the transitions from or to them are unreliable.", "A weaker band lies below the main absorption, and the onset at 1 per μm may be either's.", "The remaining notes are on the crystal's structure and ground state.", "Without a U, the gap in r²SCAN of a compound with moments on an open d shell can be several times too narrow."]}, "run_times": {"this_property": ["HSE06 single point with band energies (22 atoms, 24 k-points, bands at 6 k-points, spin-polarised): 57 s on 16 vCPUs (AMD EPYC).", "r²SCAN single point with independent-particle optics (22 atoms, 120 k-points, 60-point k-mesh for the optics, 219 bands, k·p interpolation between the k-points, spin-polarised): 89 s on 16 vCPUs (AMD EPYC).", "r²SCAN single point with independent-particle optics (22 atoms, 120 k-points, 1 k-point for the optics, 78 empty bands, spin-polarised): 44 s on 16 vCPUs (AMD EPYC).", "Together these used 51 vCPU-minutes."]}}